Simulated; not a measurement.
{"formula": "BiInSnBr6", "space_group": "P-31c", "property": "effective masses", "method": {"name": "r²SCAN+rVV10 without spin–orbit coupling or phonons, as the bare bands' conductivity masses, averaged over each edge's carriers at 300 K", "program": "The DFT code and BoltzTraP2 26.3.1", "known_error": "Without spin–orbit coupling, masses in compounds of Tl, Pb, Bi, Po or At can be far off, and in our tests on two lead chalcogenides were about four times the measured ones or more."}, "notes": ["A carrier's mass is the harmonic mean over directions.", "The distance to the next band is the least at one k-point, among the states within 0.1 eV of the edge.", "Spin–orbit coupling on its heavy atoms can change the masses markedly.", "The remaining notes are on the crystal's structure and ground state.", "Without spin–orbit coupling, the gap in r²SCAN+rVV10 of a compound of Pb, Bi or Po can be far wider than the real one, as it is in PbTe and Bi₂Te₃.", "With spin–orbit coupling a gap in r²SCAN+rVV10 is usually too narrow, so it needn't be nearer the real one than the gap without."], "values": {"electron_mass_mₑ": 0.56, "electron_masses_by_direction_mₑ": {"in the ab plane": 0.55, "along c": 0.58}, "electron_density_of_states_mass_mₑ": 2.4, "effective_density_of_conduction_states_at_300_K_per_cm3": 9.4e+19, "conduction_bottom_at": "Γ", "distance_to_the_next_conduction_band_eV": 0.0, "hole_mass_mₑ": 0.5, "hole_masses_by_direction_mₑ": {"in the ab plane": 0.56, "along c": 0.41}, "hole_density_of_states_mass_mₑ": 0.49, "effective_density_of_valence_states_at_300_K_per_cm3": 8.5e+18, "valence_top_at": "Γ", "distance_to_the_next_valence_band_eV": 0.77}, "structure": {"cell": {"a": 7.457, "c": 13.749}, "sites": [["Bi", "2c", "1/3", "2/3", 0.25], ["In", "2b", 0, 0, 0], ["Sn", "2d", "2/3", "1/3", 0.25], ["Br", "12i", 0.011, 0.367, 0.1269]], "relaxed_in": "r²SCAN+rVV10", "starting_structure": "a calculated one from the Alexandria database"}, "ground_state": {"method": "r²SCAN+rVV10", "program": "dft", "energy_above_hull_meV_per_atom": 78, "magnetic_order": "none"}, "run_times": {"this_property": ["r²SCAN+rVV10 single point with band energies, 6 runs (18 atoms, 18 k-points): from 9 s (bands at 17 k-points) to 49 s (bands at 320 k-points) on 16 vCPUs (Intel Xeon), summing to 3.5 min.", "r²SCAN+rVV10 single point with band energies (18 atoms, 18 k-points, bands at 1 k-point): 18 s on 4 vCPUs (Intel Xeon).", "BoltzTraP2, band interpolation and Boltzmann transport (18 atoms, 6 bands, 598 irreducible k-points): 8 s on 4 vCPUs (Intel Xeon).", "Together these used 58 vCPU-minutes."]}}